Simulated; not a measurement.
{"formula": "Sc5HfN6", "space_group": "C2/m", "property": "Bader charges", "method": {"name": "r²SCAN, with Bader's analysis of the density", "program": "our DFT code", "known_error": "In our tests on over 100 crystals, our DFT code's and VASP's mean charges of an element differed by 0.01 e in the median, and by about 0.3 e at most, in perchlorates, where our DFT code's match a calculation with all the electrons."}, "notes": ["A Bader charge is not an oxidation state: in a salt it's usually smaller, and in an alloy it also counts how the atoms share the space.", "Our own script averages the atoms' charges, and gives any maximum of the density on a bond between two like atoms of a non-metal or metalloid to those atoms.", "Electrons between the atoms, as in an electride, count as an atom's unless the density has a maximum there.", "The values leave out spin–orbit coupling."], "structure": {"cell": {"a": 5.51, "b": 9.543, "c": 5.509, "beta": 109.48}, "sites": [["Sc", "2a", 0, 0, 0], ["Sc", "4g", 0, 0.3322, 0], ["Sc", "4h", 0, 0.1663, 0.5], ["Hf", "2d", 0, 0.5, 0.5], ["N", "4i", 0.2535, 0, 0.7471], ["N", "8j", 0.247, 0.3354, 0.7477]], "relaxed_in": "r²SCAN", "starting_structure": "a calculated one from the Alexandria database"}, "values": {"mean_charges_e": {"Sc": 1.84, "Hf": 2.28, "N": -1.91}, "mean_basin_volumes_Å3": {"Sc": 8.7, "Hf": 10.6, "N": 13.7}}, "ground_state": {"method": "r²SCAN", "program": "our DFT code", "energy_above_hull_meV_per_atom": 0, "magnetic_order": "none"}, "run_times": {"this_property": ["Our DFT code, r²SCAN single point with Bader charges (12 atoms, 9×9×9 k-mesh): 13 s on 16 vCPUs (AMD EPYC)."]}}